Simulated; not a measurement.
{"formula": "NaBF4", "space_group": "Cmcm", "property": "relaxed structure and ground state", "method": {"name": "PBEsol", "program": "dft", "in_general": "The crystal is relaxed with density functional theory in a plane-wave PAW code, using PBEsol, a GGA functional, with spin. DFT starts from a learned potential's guess (PET-MAD or PET-OMat) where that lies near the starting structure, and from the starting structure too where the guess goes far. A few collinear magnetic orders are tried wherever a moment survives, and the relaxation keeps the starting symmetry unless such an order lowers it. All this is at 0 K, for perfectly ordered crystals, without zero-point energy, spin–orbit coupling, a Hubbard U or long-range dispersion forces."}, "values": {"volume_Å3_per_atom": 12.17, "density_g_per_cm3": 2.5, "formation_energy_eV_per_atom": -2.974, "band_gap_eV": 7.93, "least_direct_gap_eV": 8.19, "magnetic_order": "none"}, "structure": {"cell": {"a": 6.864, "b": 6.193, "c": 6.87}, "sites": [["Na", "4c", 0, 0.1536, 0.25], ["B", "4c", 0, 0.6579, 0.25], ["F", "8f", 0, 0.2083, 0.5843], ["F", "8g", 0.1662, 0.5256, 0.25]], "relaxed_in": "PBEsol", "starting_structure": "a measured one from the Crystallography Open Database", "before_relaxation": {"space_group": "Cmcm", "cell": {"a": 6.837, "b": 6.262, "c": 6.792}, "sites": [["Na", "4c", 0, 0.1552, 0.25], ["B", "4c", 0, 0.6608, 0.25], ["F", "8f", 0, 0.208, 0.5846], ["F", "8g", 0.1644, 0.5312, 0.25]]}}, "measured": ["Measured at an unlisted temperature: a = 6.837 Å, b = 6.262 Å and c = 6.792 Å (Brunton, Acta Crystallographica B, 1968; COD 9007507). The relaxed volume is 0.4% larger. In the measured cell, the relaxed fractional coordinates put every atom within 0.04 Å of its measured place."], "notes_on_the_results": {"notes": ["Relaxed NaBF₄: space group Cmcm, 12 atoms in the primitive cell, 12.17 Å³ per atom, 2.50 g/cm³", "Neighbours: Na has 8 F at 2.32 to 2.57 Å. B has 4 F (2 at 1.40 and 2 at 1.41 Å). F1 has 1 B at 1.41 Å and 2 Na at 2.32 and 2.51 Å. F2 has 1 B at 1.40 Å and 2 Na at 2.42 and 2.57 Å. The shortest Na–Na distance is 3.93 Å.", "Formation energy: −2.974 eV per atom, from bcc Na (space group Im-3m), α-rhombohedral B (space group R-3m) and F₂ molecules.", "Magnetism: no moments survive from a start with parallel spins.", "Band gap (PBEsol): 7.93 eV, indirect, from the zone-boundary point k = (1, 0, 0) to Γ. The least direct gap is 8.19 eV, at Γ. Here k is in the reciprocal axes of the conventional cell."]}, "run_times": {"this_calculation": ["PBEsol single point, 2 runs (12 atoms): 7 s (72 k-points, spin-polarised) and 14 s (256 k-points) on 4 vCPUs (Intel Xeon).", "PBEsol relaxation (12 atoms, 72 k-points, 7 steps): 8 s on 4 vCPUs (Intel Xeon).", "PBEsol single point with band energies, 2 runs (12 atoms, 72 k-points): 5 s (bands at 91 k-points) and 5 s (bands at 8 k-points) on 4 vCPUs.", "Together these used 2.6 vCPU-minutes."]}}